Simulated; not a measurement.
{"formula": "Sr2CoPoO6", "space_group": "P2_1/c", "property": "relaxed structure and formation energy", "method": {"name": "r²SCAN+U (U = 2.3 eV on Co)", "program": "our DFT code", "known_error": "On oxides and halides with a U in our tests, it missed measured formation enthalpies by 0.03 eV per atom and volumes by 1% on average."}, "notes": ["DFT took every step of the relaxation. No distortion of lower symmetry was looked for, except any that an order of spins or orbitals brings, so the crystal may be unstable against one.", "The values with spin–orbit coupling rest on a further run, with no atom moved and the spins started along c. All the others leave it out. In our tests on six compounds, our DFT code and VASP differed by 0.01 eV per atom on average in the coupling's effect on the formation energy.", "The hull is built from a list of measured and predicted phases of these elements, in the same method. Most of those were relaxed by a learned potential and then loosely by DFT, which in a few left the potential's cell as it was.", "The energies of the metals with a U, and of O₂, F₂ and Cl₂, each have a shift that is fitted to measured formation enthalpies.", "The density takes Po's mass number as 209.", "A label such as O1 counts that element's sites, in the structure's order.", "Rough estimates, from structures that learned potentials relaxed, put some other structures of this formula higher, and DFT didn't calculate them.", "Nearly all the compounds of Po from which the hull is built are copies of like elements' compounds, so a missing competing phase is likelier than usual.", "Polonium has no stable isotope, so this crystal is radioactive.", "Its gap is called direct or indirect in the zone of the magnetic cell, which is twice as large as the crystal's primitive cell and folds its bands.", "In our tests on oxides, the gap in r²SCAN with a U missed measured ones by 0.5 eV on average, and was about as often too wide as too narrow.", "r²SCAN+U can choose the wrong magnetic order, or give one to a crystal that really has none."], "caution": "Some of these results are doubtful; see the notes after them.", "values": {"formation_energy_eV_per_atom": -2.017, "energy_above_hull_meV_per_atom": 20, "band_gap_eV": 0.62, "gap_is_direct": true, "least_direct_gap_eV": 0.62, "density_g_per_cm3": 6.68, "volume_Å3_per_atom": 13.4, "magnetic_order": "antiferromagnetic", "kind_of_order_is_decided_in_this_method": true, "net_moment_μB_per_formula_unit": 0.0, "formation_energy_with_spin_orbit_eV_per_atom": -1.945, "band_gap_with_spin_orbit_eV": 0.64, "dimensions_of_bonding": 3, "is_polar": false, "nearest_neighbours_Å": {"Po–O": 2.05, "Co–O": 2.08, "Sr–O": 2.52}, "neighbours": {"Sr": "10 O at 2.52 to 3.25 Å [2 more O at 3.39 Å]", "Co": "6 O (2 at 2.08, 2 at 2.09 and 2 at 2.10 Å) [CoO₆ octahedron]", "Po": "6 O (2 at 2.05 and 4 at 2.06 Å) [PoO₆ octahedron]", "O1": "1 Po at 2.06 Å, 1 Co at 2.09 Å (Po–O–Co 157°) and 3 Sr (1 at 2.54, 1 at 2.77 and 1 at 2.85 Å)", "O2": "1 Po at 2.06 Å, 1 Co at 2.10 Å (Po–O–Co 157°) and 3 Sr (1 at 2.53, 1 at 2.77 and 1 at 2.86 Å)", "O3": "1 Po at 2.05 Å, 1 Co at 2.08 Å (Po–O–Co 157°) and 4 Sr (2 at 2.52 to 2.65 and 2 at 3.18 to 3.25 Å)"}, "shortest_distances_of_other_pairs_Å": {"Sr–Co": 3.38, "Sr–Po": 3.38}, "lowest_mixture_of_other_formulas": [{"formula": "Sr3PoO6", "space_group": "P2_1/c", "share_of_atoms": 0.667, "formation_energy_eV_per_atom": -2.419, "structure_is_by_analogy": true}, {"formula": "Co3O4", "space_group": "Fd-3m", "share_of_atoms": 0.233, "formation_energy_eV_per_atom": -1.309, "structure_is_from": "the Materials Project"}, {"formula": "PoO2", "space_group": "Pbca", "share_of_atoms": 0.1, "formation_energy_eV_per_atom": -1.189, "structure_is_by_analogy": true}], "energy_above_that_mixture_meV_per_atom": 20}, "structure": {"cell": {"a": 5.744, "b": 5.758, "c": 9.926, "beta": 125.26}, "sites": [["Sr", "4e", 0.243, 0.0307, 0.7495], ["Co", "2a", 0, 0, 0], ["Po", "2d", 0.5, 0, 0.5], ["O", "4e", 0.1812, 0.2133, 0.4637], ["O", "4e", 0.2503, 0.7176, 0.4625], ["O", "4e", 0.3223, 0.016, 0.2517]], "relaxed_in": "r²SCAN+U (U = 2.3 eV on Co)", "before_relaxation": {"source": "a guess, made by putting other elements into another crystal's structure, with its cell estimated from like compounds, by learned potentials and a fit to DFT's volumes", "space_group": "P2_1/c", "cell": {"a": 5.763, "b": 5.72, "c": 9.894, "beta": 125.6}, "sites": [["Sr", "4e", 0.2483, 0.0139, 0.7498], ["Co", "2a", 0, 0, 0], ["Po", "2d", 0.5, 0, 0.5], ["O", "4e", 0.2136, 0.2178, 0.4734], ["O", "4e", 0.258, 0.7383, 0.4733], ["O", "4e", 0.3088, 0.005, 0.2578]]}}, "notes_on_the_results": {"notes": ["Through its 10 O, Sr shares faces with 2 Sr, 2 Co and 2 Po, edges with 4 Sr, 2 Co and 2 Po, and corners with 8 Sr. Through its 6 O, Co shares faces with 4 Sr, edges with 4 Sr, and corners with 6 Po. Through its 6 O, Po shares faces with 4 Sr, edges with 4 Sr, and corners with 6 Co.", "The formation energy is relative to fcc Sr (ferromagnetic in r²SCAN, unlike the real metal; the moments lower that metal by about 8 meV per Sr atom), Co's fitted energy, simple cubic Po and O₂'s fitted energy.", "The PoO₂ in the mixture lies 73 meV per atom below a measured form, which is in space group Fm-3m (COD 1534201).", "The relaxed crystal is itself among the listed phases, one built by analogy with a form of Sr₂CoTeO₆.", "Occupations of the d shells' natural orbitals, out of 1 for each spin, with U = 2.3 eV on Co: Co, majority 1.00 × 3, 0.97, 0.96 and minority 0.99, 0.98, 0.12 × 2, 0.05.", "The electrons with a U may settle in several states, and this is the lowest that a search found in this cell.", "Spin–orbit coupling changes the gap by at most a third, and on average narrows the direct gaps by under a third of the least one, so the bands are taken not to be inverted by it. Its band edges weren't searched for again with spin–orbit coupling, so its gap with that may be too wide."]}, "run_times": {"relaxation_and_ground_state": ["Our DFT code, r²SCAN+U single point, 9 runs (20 atoms): from 25 s (48 k-points, light settings) to 2.6 min (36 k-points, spin-polarised) on 4 vCPUs (Intel Xeon), summing to 16 min.", "Our DFT code, r²SCAN+U single point, 17 runs (spin-polarised): from 14 s (20 atoms, 60 k-points, light settings) to 5.1 min (40 atoms, 84 k-points) on 16 vCPUs, summing to 26 min.", "Our DFT code, r²SCAN+U search for the lowest filling of the orbitals, 3 runs (spin-polarised, light settings): from 71 s (40 atoms, 4 k-points) to 4.5 min (20 atoms, 12 k-points) on 4 vCPUs (Intel Xeon), summing to 10 min.", "Our DFT code, r²SCAN+U relaxation, 7 runs: from 74 s (20 atoms, 150 k-points, 6 steps) to 11 min (40 atoms, 32 k-points, spin-polarised, 9 steps) on 16 vCPUs (Intel Xeon), summing to 38 min.", "Our DFT code, r²SCAN+U single point with band energies, 3 runs (40 atoms, spin-polarised): from 65 s (3×3×3 k-mesh, bands at 11 k-points) to 4.2 min (90 k-points, bands at 144 k-points) on 16 vCPUs (Intel Xeon), summing to 7.9 min.", "Our DFT code, r²SCAN+U+SOC single point with band energies (40 atoms, 3×3×3 k-mesh, bands at 11 k-points): 15 min on 16 vCPUs (Intel Xeon).", "Together these used 25 vCPU-hours."]}}